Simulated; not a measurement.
{"formula": "Ni5O6", "space_group": "C2/m", "property": "magnetic ground state among collinear orders", "method": {"name": "r²SCAN+U (U = 2.4 eV on Ni)", "program": "dft", "known_error": "On oxides and halides with a U in our tests, it told rightly whether a magnet has a net moment or is an antiferromagnet in 158 of 184, missed measured ordered moments by 0.3 μB on average, and gave an order to 10 of 11 that really have none. Its competing phases and elements may have used one too. Put on one zero, their energies agreed within 0.13 meV per atom in nine of ten, but about one magnetic run in fifty ended in another state."}, "notes": ["The moments are spins alone, and a site's is that within a sphere whose radius is about 0.4 of its atom's shortest bond.", "A label such as Ni1 counts that element's sites, in the structure's order.", "In our tests on oxides of divalent Mn or Ni, the gap in r²SCAN with a U was mostly too narrow, by up to 1.8 eV."], "caution": "Some of these results are doubtful; see the notes after them.", "values": {"magnetic_order": "ferrimagnetic", "kind_of_order_is_decided_in_this_method": false, "net_moment_μB_per_formula_unit": 2.0, "magnetisation_T": 0.22, "site_moments_μB": {"Ni1": 1.66, "Ni2": [1.09, -1.04], "Ni3": [1.63, -1.63], "O1": 0.04, "O2": [0.14, -0.08]}, "list_of_orders": [{"order": "the ground state's order (spins opposed in all of the Ni2–Ni2 pairs at 2.79 Å, all of the Ni2–Ni3 pairs at 2.90 Å, all of the Ni3–Ni3 pairs at 2.93 Å, none of the Ni2–Ni3 pairs at 4.07 Å, half of the Ni1–Ni3 pairs at 4.09 Å and all of the Ni2–Ni3 pairs at 4.22 Å)", "energy_meV_per_magnetic_atom": -45}, {"order": "spins opposed in none of the Ni2–Ni2 pairs at 2.79 Å, all of the Ni2–Ni3 pairs at 2.90 Å, none of the Ni3–Ni3 pairs at 2.93 Å, all of the Ni2–Ni3 pairs at 4.07 Å, all of the Ni1–Ni3 pairs at 4.09 Å and all of the Ni2–Ni3 pairs at 4.22 Å", "energy_meV_per_magnetic_atom": -37}, {"order": "spins opposed in all of the Ni2–Ni2 pairs at 2.79 Å, none of the Ni2–Ni3 pairs at 2.90 Å, 2/3 of the Ni3–Ni3 pairs at 2.93 Å, all of the Ni2–Ni3 pairs at 4.07 Å, all of the Ni1–Ni3 pairs at 4.09 Å and all of the Ni2–Ni3 pairs at 4.22 Å", "energy_meV_per_magnetic_atom": -37}, {"order": "parallel spins", "energy_meV_per_magnetic_atom": 0}]}, "structure": {"cell": {"a": 5.126, "b": 8.653, "c": 5.108, "beta": 111.01}, "sites": [["Ni", "2a", 0, 0, 0], ["Ni", "4g", 0, 0.3393, 0], ["Ni", "4h", 0, 0.1694, 0.5], ["O", "4i", 0.2571, 0, 0.7788], ["O", "8j", 0.2215, 0.1848, 0.2335]], "relaxed_in": "r²SCAN+U (U = 2.4 eV on Ni)", "starting_structure": "a calculated one from the Materials Project"}, "ground_state": {"method": "r²SCAN+U", "program": "dft", "energy_above_hull_meV_per_atom": 55}, "notes_on_the_results": {"notes": ["By their coarse meshes of k-points, the list's energies can be several meV off.", "The magnetic order is undecided, since most of the net moment is that of Ni spins, alone or in chains or layers, on which the other spins' couplings largely cancel, and no order was obtained that differs only in that these alternate. The values are for the one that ends lowest. Spins are opposed in all of the Ni2–Ni2 pairs at 2.78 Å and in all of the Ni2–Ni3 pairs at 2.90 Å. The pairs that O bridges at over 140° are Ni–O–Ni at 4.07 Å (168 to 174°), 1/4 opposed; and Ni–O–Ni at 4.22 Å (168°), all opposed.", "This is the lowest state found from 31 collinear starts. The list's distances and energies, per Ni, are from rougher runs with fewer k-points, on the structure relaxed from parallel spins. With the two compared states relaxed and with the full k-points, this state lies 46 meV per Ni below parallel spins. The list leaves out further states, from −36 up. In the list, the state at 0 is a metal.", "The electrons with a U may settle in several states, and this is the lowest that a search found in this cell."]}}